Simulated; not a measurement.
{"formula": "Cs3Nb2AsSe11", "space_group": "Cc", "property": "the gap, split-off energies, and Rashba and valley splittings of an insulator", "method": {"name": "a study of the band edges with spin–orbit coupling, starting from the crystal as relaxed in r²SCAN+rVV10", "program": "dft", "settings": {"functional": "r2SCAN"}, "run_in": "r²SCAN with spin–orbit coupling", "as_run": ["The DFT code calculated the crystal again in r²SCAN with spin–orbit coupling, self-consistently and with no atom moved."], "in_general": "The DFT code finds the band edges self-consistently with spin–orbit coupling, on the ground state's structure. A Rashba or other linear coefficient is half the slope at which the spins' branches part, from where time reversal joins them. In r²SCAN, split-off energies lie typically 5% under the measurements in Carrier and Wei (arXiv:cond-mat/0403409). One giant Rashba splitting matches Sakano's photoemission (arXiv:1205.3005). The gaps are too narrow. The DFT code gives the levels and spins. Our own scripts take their differences and slopes, and take the crystal field out of a split-off energy by Hopfield's model."}, "notes": ["The DFT code calculated the crystal again in r²SCAN with spin–orbit coupling, self-consistently and with no atom moved."], "values": {"band_gap_with_spin–orbit_coupling_in_r²SCAN_in_eV": 1.41, "split-off_energy_of_the_valence_edge_in_r²SCAN_in_eV": null, "spin_splitting_at_the_valence_edge_in_r²SCAN_in_meV": 0, "linear_coefficient_of_the_valence_edge's_spin_splitting_in_r²SCAN_in_eV_Å": 0.04, "share_of_Rashba's_pattern_in_the_valence_edge's_spins_in_r²SCAN_in_%": 0, "share_of_the_valence_edge's_spins_on_one_axis_in_r²SCAN_in_%": null, "overall_share_of_the_valence_edge's_spins_on_one_axis_in_r²SCAN_in_%": null, "split-off_energy_of_the_conduction_edge_in_r²SCAN_in_eV": null, "spin_splitting_at_the_conduction_edge_in_r²SCAN_in_meV": 2, "linear_coefficient_of_the_conduction_edge's_spin_splitting_in_r²SCAN_in_eV_Å": null, "share_of_Rashba's_pattern_in_the_conduction_edge's_spins_in_r²SCAN_in_%": null, "share_of_the_conduction_edge's_spins_on_one_axis_in_r²SCAN_in_%": null, "overall_share_of_the_conduction_edge's_spins_on_one_axis_in_r²SCAN_in_%": null, "valley_splitting_of_the_valence_edge_in_r²SCAN_in_meV": 0}, "structure": {"cell": {"a": 15.275, "b": 13.748, "c": 10.223, "beta": 98.51}, "sites": [["Cs", "4a", 0, 0.0682, 0], ["Cs", "4a", 0.1064, 0.4217, 0.7595], ["Cs", "4a", 0.2501, 0.0761, 0.6695], ["Nb", "4a", 0.1967, 0.2325, 0.2742], ["Nb", "4a", 0.3784, 0.2998, 0.0877], ["As", "4a", 0.4628, 0.1658, 0.8279], ["Se", "4a", 0.0268, 0.1659, 0.6712], ["Se", "4a", 0.0874, 0.31, 0.0856], ["Se", "4a", 0.1132, 0.3379, 0.4324], ["Se", "4a", 0.1305, 0.0868, 0.3299], ["Se", "4a", 0.2024, 0.2122, 0.0195], ["Se", "4a", 0.2929, 0.4608, 0.029], ["Se", "4a", 0.3005, 0.4055, 0.2478], ["Se", "4a", 0.3229, 0.2586, 0.4736], ["Se", "4a", 0.3638, 0.1716, 0.2918], ["Se", "4a", 0.3907, 0.1115, 0.013], ["Se", "4a", 0.3954, 0.3221, 0.8352]], "relaxed_in": "r²SCAN+rVV10", "starting_structure": "a measured one from the Crystallography Open Database"}, "notes_on_the_results": {"notes": ["Band gap with the coupling: 1.41 eV, indirect, from Γ to a point near k = (0.87, 0, −0.52), against 1.43 eV without it. Here k is in the reciprocal axes of the conventional cell.", "Without the coupling, neither edge is a threefold level that lies clear of the other bands, so no split-off energy is given.", "Spins at the valence edge: the band's two branches lie within 1 meV of each other. Near Γ they have no splitting that is linear in k, or one with a coefficient under 0.05 eV Å. The fit gives about 0.036, which is too small for this tool to resolve.", "Spins at the conduction edge: the band's two branches lie 2.4 meV apart. The edge lies 0.055 Å⁻¹ from the zone-boundary point k = (1, 0, −0.5), where time reversal makes them meet, and 5.3 meV lower than the band there. That is more than the splitting, so the edge has been moved by something else, and no linear coefficient describes it."]}, "run_times": {"this_calculation": ["r²SCAN single point (34 atoms, 12 k-points): 27 s on 4 vCPUs (AMD EPYC).", "r²SCAN single point (34 atoms, 48 k-points): 45 s on 16 vCPUs (Intel Xeon).", "r²SCAN single point with band energies, 3 runs (34 atoms, 12 k-points): from 28 s (bands at 15 k-points) to 63 s (bands at 49 k-points) on 16 vCPUs, summing to 2.5 min.", "r²SCAN+SOC single point with band energies (34 atoms, 12 k-points, with a search for the band edges over many further k-points): 10 min on 16 vCPUs (AMD EPYC).", "Together these used 3.5 vCPU-hours."]}}